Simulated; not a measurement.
{"formula": "La4C7", "space_group": "P2_1/c", "property": "electric field gradients and quadrupole couplings", "method": {"name": "r²SCAN", "program": "dft", "known_error": "In our tests on 74 crystals, 83 quadrupole couplings of various elements lay typically 10% from the measured ones, and within 25% four times in five, though small ones can be far off."}, "notes": ["The gradients are for atoms at rest. Vzz is the tensor's principal value of largest size. A coupling is the size of eQVzz/h, for the isotope's tabulated quadrupole moment Q (Stone, IAEA, INDC(NDS)-0833, 2021). A site's number counts its element's sites in the structure's order."], "caution": "Some of these results are doubtful; see the notes after them.", "values": {"sites": {"La1": {"Vzz_1e21_V_per_m2": -10.6, "asymmetry": 0.38, "Vzz_axis": "towards a neighbouring C", "isotope": "139La", "quadrupole_coupling_size_MHz": 53.0, "highest_NQR_line_MHz": 11.2}, "La2": {"Vzz_1e21_V_per_m2": 10.1, "asymmetry": 0.33, "Vzz_axis": "at 74° to its shortest bond (to C)", "isotope": "139La", "quadrupole_coupling_size_MHz": 50.2, "highest_NQR_line_MHz": 10.6}, "C1": {"Vzz_1e21_V_per_m2": 1.04, "asymmetry": 0.71}, "C2": {"Vzz_1e21_V_per_m2": 2.5, "asymmetry": 0.79}, "C3": {"Vzz_1e21_V_per_m2": -4.17, "asymmetry": 0.11}, "C4": {"Vzz_1e21_V_per_m2": 1.74, "asymmetry": 0.92}}}, "structure": {"cell": {"a": 4.005, "b": 14.242, "c": 6.969, "beta": 102.68}, "sites": [["La", "4e", 0.0383, 0.1712, 0.1588], ["La", "4e", 0.3659, 0.0581, 0.7379], ["C", "2a", 0, 0, 0], ["C", "4e", 0.2564, 0.6065, 0.0459], ["C", "4e", 0.3854, 0.6922, 0.0531], ["C", "4e", 0.4745, 0.2232, 0.92]], "relaxed_in": "r²SCAN", "starting_structure": "a guess, made by putting other elements into another crystal's structure, and relaxing or resizing it with learned potentials"}, "ground_state": {"method": "r²SCAN", "program": "dft", "energy_above_hull_meV_per_atom": 12, "magnetic_order": "none"}, "notes_on_the_results": {"notes": ["Where the asymmetry is near 1, Vzz's sign and axis say little.", "The remaining notes are on the crystal's structure and ground state.", "The crystal lies 12 meV per atom above another structure of this formula, one built by analogy with a form of Y₄C₇, in space group P2_1/c too but with its atoms arranged differently.", "At its size, the gap in r²SCAN is typically 20 to 40% too narrow, by our tests, and can be under half the real one."]}, "run_times": {"this_property": ["r²SCAN single point with electric field gradients (22 atoms, 108 k-points): 13 s on 16 vCPUs (Intel Xeon)."]}}